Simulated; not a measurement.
{"formula": "NpSi", "space_group": "Pnma", "property": "Mössbauer parameters", "of": {"nucleus": "237Np"}, "method": {"name": "r²SCAN", "program": "dft", "known_error": "In our tests its isomer shifts missed 6 measured ones by 6 mm/s on average, of a range of 92."}, "notes": ["The parameters are for atoms at rest. They are calculated with harder PAW data than usual. Velocities are for the γ ray of 59.54 keV. The coupling is eQVzz, for the ground level's tabulated quadrupole moment Q of +3886 mb (Stone, IAEA, INDC(NDS)-0833, 2021).", "The isomer shift is against NpAl₂, from the density at the nucleus by a straight line that is fitted to the measured shifts of 6 sites. So few sites, of which only one is in a metal, make the known error itself unsure. The one of Np(VI) was missed by 16 mm/s when it was left out of the fit. We haven't compared this nucleus's calculated couplings with measured ones.", "Spin–orbit coupling is left out, which can move the gradients at and beside Np. In our tests it moved some heavy elements' by next to nothing, and Bi's in Bi₂Se₃ by over half.", "The gradients are those of the magnetic state, whose order, uneven filling of the orbitals or slight distortion can give a site a gradient or an asymmetry that the structure's symmetry forbids.", "The remaining notes are on the crystal's structure and ground state.", "A partly filled 5f shell has several states in r²SCAN, and a calculation can end in one that is up to 0.1 eV per atom above the lowest, with another gap and another ranking of the magnetic orders. In our tests, r²SCAN's volumes for metals with moments on uranium, plutonium or americium ran from 6% too small to 15% too large.", "The ground state's moments on neptunium are the spins alone, without the orbital moments that spin–orbit coupling brings. The real moments on neptunium, and their order, may be quite different, and in many such metals they vanish.", "DFT can miss strong correlation in the 5f bands of neptunium, so the real states at the Fermi level may be quite different.", "r²SCAN can give a metal moments that are too large, or that the real one lacks, and can choose the wrong order."], "caution": "The crystal's structure or ground state is in some doubt; see the notes after the results.", "values": {"sites": {"Np": {"isomer_shift_mm_per_s": 9, "quadrupole_coupling_mm_per_s": null}}}, "structure": {"cell": {"a": 8.048, "b": 3.882, "c": 5.787}, "sites": [["Np", "4c", 0.1772, 0.25, 0.1073], ["Si", "4c", 0.0334, 0.25, 0.6189]], "relaxed_in": "r²SCAN", "starting_structure": "a measured one from the Crystallography Open Database"}, "ground_state": {"method": "r²SCAN", "program": "dft", "energy_above_hull_meV_per_atom": 0, "magnetic_order": "ferromagnetic", "kind_of_order_is_decided_in_this_method": false}, "notes_on_the_results": {"notes": ["At Np the calculation gives a quadrupole coupling eQVzz of +23.99 mm/s, from Vzz = +12.3 at 53° to its shortest bond (to Si) and η = 0.05, with Vzz in 10²¹ V/m².", "No quadrupole coupling is given as a value, since the f shell may be partly filled, and this calculation can't be relied on for which of its orbitals are filled.", "No hyperfine field is given, since at Np it usually comes mostly from the 5f electrons' orbital moment, which needs spin–orbit coupling.", "The remaining notes are on the crystal's structure and ground state.", "Its volume ends 7% larger than in the measured structure from which it began, which is beyond the usual error.", "The magnetic order is undecided, since an order that lay near or below parallel spins in rougher runs has no final run on this structure."]}, "run_times": {"this_property": ["r²SCAN single point with electric field gradients, 2 runs (16 atoms, spin-polarised, 800 eV cutoff): 10 min (252 k-points) and 65 min (512 k-points) on 16 vCPUs (AMD EPYC)."]}}